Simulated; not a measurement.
{"series": "IrCl(CO)3* + H* → Ir(CO)3* + HCl* on IrAl(110)", "what_changes": "the layer that covers the face", "about": "These values are gathered from the members' own records, and the series may have further members that aren't given here. A pair of members is compared in the methods that have both. The methods disagree on it if two put it in opposite orders, each by more than any stated margin, and it's otherwise too close to tell if one is within that margin. Signs are counted likewise. A percentage is null where the mean size is within the margin. Agreement between methods doesn't show that they're right.", "quantities": [{"quantity": "the top above the reactants, in eV", "methods_and_checks": ["Plane-wave PAW DFT. rev-vdW-DF2 made the structures and vibrations, from starts that learned potentials proposed, and r²SCAN+rVV10, optB88-vdW and RPBE are single points on those structures. optB88-vdW is close kin to rev-vdW-DF2, so their agreement shows little. RPBE has no dispersion, so it binds large fragments too weakly, to the slab and to each other. A star marks what is adsorbed. Energies are electronic, with no zero-point energy unless they say so. PET-MAD ran with D3 dispersion. A covered cell keeps its whole layer, and no barrier to getting through that is counted. Against 15 barriers of small molecules on Ru, Rh, Ir and NiAl, derived from measurements (three are those of functionals that match molecular beams, one of them RPBE), the mean absolute error was 0.41 eV (46% of the mean size) in rev-vdW-DF2, 0.50 (55%) in r²SCAN+rVV10, 0.35 (39%) in optB88-vdW and 0.16 (18%) in RPBE. On average rev-vdW-DF2 put the 7 from the gas 0.56 eV (77%) too low, the 5 splittings on the surface 0.29 eV (31%) too low and the 3 recombinations 0.28 eV (22%) too high. In rev-vdW-DF2, 29 differences between them of over 0.2 eV (0.87 on average) were 58% off, and 86% had the right sign. So rev-vdW-DF2 missed our pass mark (0.2 eV and 25%, with differences under 50% off and 85% right in sign). RPBE met it. Trends between faces are barely tested. No measured case had a halogen, a precursor or a large ligand, or was on Mo or a silicide. That check is of clean faces. Among spectators only two values were checked, water's binding among O on Ru and CO's barrier to burning among O on Rh (with 0.44 of a layer, against the measured 0.5), and the mean absolute error was 0.18 eV (20% of the mean size) in rev-vdW-DF2, 0.33 (37%) in r²SCAN+rVV10, 0.18 (21%) in optB88-vdW and 0.27 (30%) in RPBE. These are too few for a pass."], "members": [{"member": "none", "note": "The Ir–Cl distance is already 2.97 Å in the minimum before this saddle, which is past what counts as a bond. ", "rev-vdW-DF2": 0.95, "r²SCAN+rVV10": 1.12, "optB88-vdW": 0.89, "RPBE": 0.61}, {"member": "H*, 8 in the cell, or 7.8 a nm²", "note": "Its own record lists doubts. ", "rev-vdW-DF2": 1.25, "r²SCAN+rVV10": 1.54, "optB88-vdW": 1.15, "RPBE": 1.09}], "agreement": {"margin": 0.05, "all methods but RPBE": {"on_each_member's_sign": {"agree": 2, "disagree": 0}, "on_each_pair's_order": {"agree": 1, "disagree": 0}}, "all methods": {"on_each_member's_sign": {"agree": 2, "disagree": 0}, "on_each_pair's_order": {"agree": 1, "disagree": 0}}, "r²SCAN+rVV10 against rev-vdW-DF2": {"on_each_member's_sign": {"agree": 2, "disagree": 0}, "on_each_pair's_order": {"agree": 1, "disagree": 0}, "mean_difference": 0.23, "mean_absolute_difference_as_percent_of_the_mean_size": 20.9, "mean_absolute_difference_in_changes_between_members_as_percent_of_their_mean_size": 40.0}, "optB88-vdW against rev-vdW-DF2": {"on_each_member's_sign": {"agree": 2, "disagree": 0}, "on_each_pair's_order": {"agree": 1, "disagree": 0}, "mean_difference": -0.08, "mean_absolute_difference_as_percent_of_the_mean_size": 7.3, "mean_absolute_difference_in_changes_between_members_as_percent_of_their_mean_size": 13.3}, "RPBE against rev-vdW-DF2": {"on_each_member's_sign": {"agree": 2, "disagree": 0}, "on_each_pair's_order": {"agree": 1, "disagree": 0}, "mean_difference": -0.25, "mean_absolute_difference_as_percent_of_the_mean_size": 22.7, "mean_absolute_difference_in_changes_between_members_as_percent_of_their_mean_size": 60.0}}}]}